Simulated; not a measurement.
{"formula": "Sr2YPtO6", "space_group": "Fm-3m", "property": "magnetocrystalline anisotropy and orbital moments", "method": {"name": "r²SCAN with spin–orbit coupling, by second variation with a local stand-in for r²SCAN's exchange–correlation kernel in the spins' response", "program": "dft", "known_error": "On 20 ferromagnetic metals in our tests, given their measured structures and orders, it had the measured easy direction for 15 and the anisotropy constant within a factor of two for 10, but another order can reverse its sign."}, "notes": ["These values belong to the calculated collinear order, which may well not be the real one, and another order would have others.", "The finest k-mesh has 343 points, with 86 empty bands and a smearing of 0.1 eV.", "By its cubic symmetry the crystal has no anisotropy of second order.", "The remaining notes are on the crystal's structure and ground state.", "Without a U, r²SCAN can turn an insulating oxide or halide with moments into a metal.", "The magnetic orders were compared without spin–orbit coupling, which is strong on Pt, and can change which is lowest.", "r²SCAN can give a metal moments that are too large, or that the real one lacks, and can choose the wrong order."], "caution": "The crystal's structure or ground state is in some doubt; see the notes after the results.", "structure": {"cell": {"a": 8.238}, "sites": [["Sr", "8c", 0.25, 0.25, 0.25], ["Y", "4a", 0, 0, 0], ["Pt", "4b", 0.5, 0.5, 0.5], ["O", "24e", 0.263, 0, 0]], "relaxed_in": "r²SCAN", "starting_structure": "a calculated one from the Alexandria database"}, "values": {"anisotropy_constant_MJ_per_m3": null}, "ground_state": {"method": "r²SCAN", "program": "dft", "energy_above_hull_meV_per_atom": 33, "magnetic_order": "ferromagnetic"}, "notes_on_the_results": {"notes": ["None of the figures below is given as a value, since it is an oxide or a halide that comes out as a metal, which is often false and then spoils the anisotropy.", "Spin–orbit coupling is added to the collinear state by second variation. In r²SCAN the spin moments within atomic spheres are Pt 0.32, O 0.08 μB. The net spin moment gives μ₀M = 0.08 T.", "Orbital moments within atomic spheres, in second variation, with the spins along a, and positive where parallel to the atom's spin: Pt 0.146; O 0.013 μB.", "The remaining notes are on the crystal's structure and ground state.", "The crystal lies 33 meV per atom above another structure of this formula, one from Alexandria in space group P2_1/c.", "The Pt ions lie on a symmetry axis and, by a rough count from the net moment, may have their d level partly filled. Uniform strains that split it led to no clearly lower state, but no run started from a Jahn–Teller distortion that alternates from ion to ion. So r²SCAN could have missed a gap that needs such a distortion, or an order of the orbitals or charges.", "Spin–orbit coupling takes the ground state's largest spin moment from 0.35 to 0.06 μB."]}, "run_times": {"this_property": ["r²SCAN single point with force-theorem magnetic anisotropy (10 atoms, 7×7×7 k-mesh, spin-polarised): 41 s on 4 vCPUs (Intel Xeon)."]}}